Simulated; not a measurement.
{"formula": "Sr2TiPd3As4", "space_group": "P-4m2", "property": "plasma frequency and Fermi velocity", "method": {"name": "r²SCAN", "program": "The DFT code and BoltzTraP2 26.3.1", "known_error": "In our tests on 28 metals, its plasma frequencies missed the measured ones by 13% in the median and were mostly too high, most of all in the magnets Fe and FeSn, at 1.7 and 2.6 times the measured."}, "notes": ["BoltzTraP2 interpolated the bands from 6446 irreducible k-points. The sums over the Fermi surface are at 300 K, without spin–orbit coupling. The plasma frequency is Drude's, unscreened. All electrons are taken to have one mean free path λ, which isn't calculated. Correlations that make electrons heavier are left out.", "These are the figures of the magnetic order that is given, and can change much with that order."], "caution": "The crystal's structure or ground state is in some doubt; see the notes after the results.", "structure": {"cell": {"a": 4.37, "c": 10.604}, "sites": [["Sr", "2g", 0, 0.5, 0.2653], ["Ti", "1a", 0, 0, 0], ["Pd", "1b", 0.5, 0.5, 0], ["Pd", "2g", 0, 0.5, 0.6223], ["As", "1c", 0.5, 0.5, 0.5], ["As", "1d", 0, 0, 0.5], ["As", "2g", 0, 0.5, 0.8681]], "relaxed_in": "r²SCAN", "starting_structure": "a calculated one from the Alexandria database"}, "values": {"plasma_frequency_eV": 3.14, "rms_fermi_velocity_1e5_m_per_s": 4.82, "resistivity_times_mean_free_path_1e-16_ohm_m2": 31.3, "lowest_plasma_frequency_eV": 0.29, "highest_plasma_frequency_eV": 3.84, "resistivity_times_mean_free_path_along_best_axis_1e-16_ohm_m2": 21.0, "resistivity_times_mean_free_path_along_worst_axis_1e-16_ohm_m2": null}, "ground_state": {"method": "r²SCAN", "program": "dft", "energy_above_hull_meV_per_atom": 57, "magnetic_order": "antiferromagnetic", "kind_of_order_is_decided_in_this_method": false}, "notes_on_the_results": {"notes": ["The plasma frequency is 3.84 eV in the ab plane and 0.29 along c, with a root mean square of 3.14. On their own k-mesh, these sums have 0.33 states per eV and atom at the Fermi level.", "The resistivity times λ is 21.0 × 10⁻¹⁶ Ω m² in the ab plane and 2200 along c, with a harmonic mean of 31.3. A product of over 999 isn't given as a value, since it is only rough, and the k-mesh's noise can make it far too low.", "The remaining notes are on the crystal's structure and ground state.", "The magnetic order is undecided, since the lowest states are too close to rank with confidence. DFT often gives a metal weak moments that the real one lacks, so this one's may not be real."]}, "run_times": {"this_property": ["r²SCAN single point with band energies, 37 runs (20 atoms, 256 k-points, spin-polarised): from 52 s (bands at 40 k-points) to 5.7 min (bands at 379 k-points) on 16 vCPUs (AMD EPYC), summing to 2.7 h.", "BoltzTraP2, band interpolation and Boltzmann transport, 6 runs (20 atoms, 24 bands): from 7 s (40 irreducible k-points) to 65 s (2,420 irreducible k-points) on 4 vCPUs (AMD EPYC), summing to 2.1 min.", "BoltzTraP2, band interpolation and Boltzmann transport (20 atoms, 24 bands, 6,446 irreducible k-points): 4.0 min on 32 vCPUs (AMD EPYC).", "Together these used 46 vCPU-hours."]}}